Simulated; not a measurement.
{"formula": "Sr2PdSi3", "space_group": "Fmmm", "property": "orbital make-up of the electronic states", "method": {"name": "r²SCAN, with Löwdin's projections of the states", "program": "our DFT code", "known_error": "In our tests on 61 crystals, our DFT code and VASP agreed within 0.05 eV on a centre and 1 point on a share nine times in ten, but another choice of orbitals often changes a share by 10 to 60% of itself, and typically moves a centre by 0.1 eV, or by 0.3 for an early metal's d and 0.7 for a metal's p."}, "notes": ["Our DFT code projects the states on free atoms' orbitals, made orthogonal by Löwdin's method, and our own script averages over energy, so counts and shares are approximate.", "A shell's centre is the mean energy of the middle 80% of its filled states, over all its element's atoms, and its marks are the means around their 10% and 90% points. Its count includes its share of the bonds, so a formally empty shell has one too.", "Energies are from the Fermi level, and states are counted down to −12 eV, or −17 for Si 3p. A shell may have gaps between its marks, so its centre is a mean and needn't be a level. Weight in a distant band can pull a mark far out, and the centre too.", "Densities of states are of both spins, and are converged to about 5%, except beside narrow peaks and in dips. Those at the Fermi level are averaged over about 0.1 eV, so beside a steep edge they take in its tail.", "The rest of the states lies in shells that aren't named, such as most elements' outer s, or in no orbital, as between the atoms. Most metals' empty p shells aren't projected on, so their neighbours' counts and shares take in part of that weight.", "The empty d shell of Sr is projected on for the shares, and not for the counts.", "The d shell of Sr is wide enough to take in part of the neighbours' states, so its weight at the Fermi level can be too high."], "structure": {"cell": {"a": 8.326, "b": 9.253, "c": 14.421}, "sites": [["Sr", "8f", 0.25, 0.25, 0.25], ["Sr", "8h", 0, 0.2466, 0], ["Pd", "8i", 0, 0, 0.1671], ["Si", "8i", 0, 0, 0.3345], ["Si", "16n", 0.2481, 0, 0.4172]], "relaxed_in": "r²SCAN", "starting_structure": "a calculated one from the Alexandria database"}, "values": {"filled_shells": {"Pd 4d": {"electrons_per_atom": 9.4, "centre_eV": -3.17, "lower_mark_eV": -4.4, "upper_mark_eV": -1.7}, "Si 3p": {"electrons_per_atom": 3.3, "centre_eV": -2.61, "lower_mark_eV": -6.3, "upper_mark_eV": -0.5}}, "states_at_the_fermi_level_per_eV_per_atom": 0.35, "mean_states_per_eV_per_atom_in_ranges_from_the_fermi_level": {"−1.5 to 0 eV": 0.56, "−0.3 to 0 eV": 0.42, "0 to 0.3 eV": 0.39, "0 to 1.5 eV": 0.29}, "shares_at_the_fermi_level_percent": {"Si 3p": 52, "Sr 4d": 29, "Pd 4d": 10, "the rest": 9}, "states_at_the_fermi_level_per_eV_per_atom_of_its_element": {"Sr 4d": 0.3, "Pd 4d": 0.22, "Si 3p": 0.36}}, "ground_state": {"method": "r²SCAN", "program": "our DFT code", "energy_above_hull_meV_per_atom": 0, "magnetic_order": "none"}, "notes_on_the_results": {"notes": ["Within 1.5 eV of the Fermi level the density of states, per eV and atom and averaged over about 0.1 eV, is highest (0.85) at −1.40 eV. It stays above half of that from −2.08 to −1.12 eV, which reaches beyond those 1.5 eV. Within 1.5 eV of the Fermi level it is lowest (0.12) at +0.70 eV."]}, "run_times": {"this_property": ["Our DFT code, r²SCAN single point with density of states, 2 runs (12 atoms, 6×6×6 k-mesh, 12×12×12 k-mesh for the density of states): 32 to 37 s each on 16 vCPUs (AMD EPYC).", "Of these, the runs added for the analysis of the shells (methods run: r²SCAN) used 9.9 vCPU-minutes.", "Of these, the runs added for the analysis of the Fermi level (methods run: r²SCAN) used 8.5 vCPU-minutes.", "A calculation may also rest on runs that weren't added for it."]}}